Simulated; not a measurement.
{"formula": "RbNaMnI4", "space_group": "P2_1/m", "property": "electric field gradients and quadrupole couplings", "method": {"name": "r²SCAN+U+rVV10 (U = 1.7 eV on Mn)", "program": "dft", "known_error": "In our tests on 74 crystals, none a known magnet or with a U, 83 quadrupole couplings lay typically 10% from the measured ones, but small ones can be far off, and in four salts with nearly degenerate d orbitals Fe's Mössbauer splittings were mostly 1.6 to 3 times too large."}, "notes": ["The gradients are for atoms at rest. Vzz is the tensor's principal value of largest size. A coupling is the size of eQVzz/h, for the isotope's tabulated quadrupole moment Q (Stone, IAEA, INDC(NDS)-0833, 2021). A site's number counts its element's sites in the structure's order.", "Spin–orbit coupling is left out, which can move the gradients at and beside I. In our tests it moved some heavy elements' by next to nothing, and Bi's in Bi₂Se₃ by over half.", "The gradients are those of the magnetic state, whose order, uneven filling of the orbitals or slight distortion can give a site a gradient or an asymmetry that the structure's symmetry forbids. Where it makes a site's atoms differ, the largest is given. An NQR line leaves out the hyperfine field of that order, which would split it.", "The remaining notes are on the crystal's structure and ground state.", "In our tests on five chlorides and bromides, the gap in r²SCAN with a U was up to 1.5 eV too narrow.", "With spin–orbit coupling a gap in r²SCAN+U+rVV10 is usually too narrow, so it needn't be nearer the real one than the gap without.", "r²SCAN+U+rVV10 can choose the wrong magnetic order, or give one to a crystal that really has none."], "caution": "The crystal's structure or ground state is in some doubt; see the notes after the results.", "values": {"sites": {"Rb": {"Vzz_1e21_V_per_m2": -2.05, "asymmetry": 0.01, "isotope": "87Rb", "quadrupole_coupling_size_MHz": 6.62, "highest_NQR_line_MHz": 3.31}, "Na": {"Vzz_1e21_V_per_m2": -0.55, "asymmetry": 0.14, "isotope": "23Na", "quadrupole_coupling_size_MHz": 1.37, "highest_NQR_line_MHz": 0.689}, "Mn": {"Vzz_1e21_V_per_m2": 1.16, "asymmetry": 0.71, "isotope": "55Mn", "quadrupole_coupling_size_MHz": 9.29, "highest_NQR_line_MHz": 2.58}, "I1": {"Vzz_1e21_V_per_m2": 22.5, "asymmetry": 0.33, "Vzz_axis": "towards a neighbouring Mn", "isotope": "127I", "quadrupole_coupling_size_MHz": 375, "highest_NQR_line_MHz": 110}, "I2": {"Vzz_1e21_V_per_m2": 20.8, "asymmetry": 0.21, "Vzz_axis": "towards a neighbouring Mn", "isotope": "127I", "quadrupole_coupling_size_MHz": 345, "highest_NQR_line_MHz": 103}, "I3": {"Vzz_1e21_V_per_m2": 15.4, "asymmetry": 0.16, "Vzz_axis": "towards a neighbouring Mn", "isotope": "127I", "quadrupole_coupling_size_MHz": 255, "highest_NQR_line_MHz": 76.2}}}, "structure": {"cell": {"a": 7.52, "b": 8.08, "c": 9.642, "beta": 107.21}, "sites": [["Rb", "2e", 0.2195, 0.25, 0.0524], ["Na", "2e", 0.2281, 0.25, 0.5608], ["Mn", "2e", 0.774, 0.25, 0.6758], ["I", "2e", 0.5403, 0.25, 0.4054], ["I", "2e", 0.5907, 0.25, 0.8778], ["I", "4f", 0.0194, 0.5064, 0.7238]], "relaxed_in": "r²SCAN+U+rVV10 (U = 1.7 eV on Mn)", "starting_structure": "a calculated one from the Alexandria database"}, "ground_state": {"method": "r²SCAN+U+rVV10", "program": "dft", "energy_above_hull_meV_per_atom": 34, "magnetic_order": "antiferromagnetic"}, "notes_on_the_results": {"notes": ["By Löwdin's projections, I1's p orbital along the axis of Vzz holds 1.78 electrons, and the two across it 1.93 each on average; I2's p orbital along the axis of Vzz holds 1.79 electrons, and the two across it 1.93 each on average; I3's p orbital along the axis of Vzz holds 1.80 electrons, and the two across it 1.91 each on average. These counts move charge from anions to cations, so they compare only between sites with like neighbours, and to about 0.03 electron. In our tests an imbalance of under 0.2 electron followed the gradient poorly.", "The remaining notes are on the crystal's structure and ground state.", "The ground state's band edges weren't searched for again with spin–orbit coupling, so its gap with that may be too wide."]}, "run_times": {"this_property": ["r²SCAN+U+rVV10 single point with electric field gradients (28 atoms, 36 k-points, spin-polarised): 2.2 min on 16 vCPUs (Intel Xeon).", "r²SCAN+U+rVV10 single point (28 atoms, 36 k-points, spin-polarised): 3.0 min on 16 vCPUs (Intel Xeon).", "Together these used 83 vCPU-minutes."]}}